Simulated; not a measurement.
{"formula": "PtIn5", "space_group": "I4/mcm", "property": "relaxed structure and formation energy", "method": {"name": "r²SCAN", "program": "dft", "known_error": "On alloys and other crystals with few anions or none in our tests, it missed measured formation enthalpies by 0.05 eV per atom and volumes by 1.5% on average. Its competing phases and elements may have used any of our builds. Put on one zero, their energies agreed within 0.13 meV per atom in nine of ten, but about one magnetic run in fifty ended in another state."}, "notes": ["A learned potential took the relaxation's first steps, and DFT finished it. No distortion of lower symmetry was looked for, except any that an order of spins or orbitals brings, so the crystal may be unstable against one.", "The values with spin–orbit coupling rest on a further run, with no atom moved. All the others leave it out.", "The hull is built from a list of measured and predicted phases of these elements, in the same method. Most of those were relaxed by a learned potential and then loosely by DFT, which in a few left the potential's cell as it was.", "In our tests the cohesive energies of 22 transition metals missed by 0.4 eV per atom on average, and a compound carries its elements' errors in proportion.", "The states at the Fermi level are averaged over about 0.1 eV.", "A label such as In1 counts that element's sites, in the structure's order.", "The formation energy is relative to fcc Pt and tetragonal In.", "Our list of phases has no other structure of this formula, so none was compared."], "values": {"formation_energy_eV_per_atom": -0.272, "energy_above_hull_meV_per_atom": 39, "cohesive_energy_eV_per_atom": 3.22, "band_gap_eV": 0.0, "states_at_fermi_level_per_eV_per_atom": 0.19, "unenhanced_sommerfeld_coefficient_mJ_per_K2_per_mol_of_atoms": 0.44, "density_g_per_cm3": 9.2, "volume_Å3_per_atom": 23.13, "magnetic_order": "none", "formation_energy_with_spin_orbit_eV_per_atom": -0.263, "band_gap_with_spin_orbit_eV": 0.0, "states_at_fermi_level_with_spin_orbit_per_eV_per_atom": 0.18, "dimensions_of_bonding": 3, "is_polar": false, "nearest_neighbours_Å": {"Pt–In": 2.76}, "neighbours": {"Pt": "10 In (2 at 2.76 and 8 at 2.95 Å)", "In1": "2 Pt at 2.76 Å (180° apart) and 8 In at 3.12 Å", "In2": "2 Pt at 2.95 Å and 7 In at 3.01 to 3.19 Å"}, "lowest_mixture_of_other_formulas": [{"formula": "PtIn4", "space_group": "R-3m", "share_of_atoms": 0.833, "formation_energy_eV_per_atom": -0.373, "structure_is_from": "our own calculations"}, {"formula": "In", "share_of_atoms": 0.167}], "energy_above_that_mixture_meV_per_atom": 39}, "structure": {"cell": {"a": 7.097, "c": 11.021}, "sites": [["Pt", "4a", 0, 0, 0.25], ["In", "4c", 0, 0, 0], ["In", "16l", 0.1501, 0.6501, 0.1423]], "relaxed_in": "r²SCAN", "before_relaxation": {"source": "a calculated one from the Alexandria database", "space_group": "C2/m", "cell": {"a": 10.112, "b": 10.086, "c": 7.5, "beta": 131.51}, "sites": [["Pt", "4g", 0, 0.2498, 0], ["In", "4f", 0.25, 0.25, 0.5], ["In", "4i", 0.0065, 0, 0.2153], ["In", "4i", 0.2938, 0, 0.7856], ["In", "8j", 0.1417, 0.3493, 0.7842]]}}, "notes_on_the_results": {"notes": ["The crystal's relaxation began in space group C2/m with 12 atoms in the primitive cell, and ended within 0.03 Å of the higher symmetry of space group I4/mcm.", "The relaxed crystal is itself among the listed phases, one from Alexandria.", "No moments survive from a start with parallel spins.", "Its electrons could fill whole bands, but these overlap the next by at least 0.70 eV."]}, "run_times": {"relaxation_and_ground_state": ["The learned potential PET-MAD, first guess at the structure, which DFT may not use (12 atoms): 11 s on 4 vCPUs (AMD EPYC).", "r²SCAN single point, 2 runs (12 atoms): 9 s (5×5×5 k-mesh, light settings) and 20 s (32 k-points, spin-polarised) on 4 vCPUs (AMD EPYC).", "r²SCAN single point (12 atoms, 5×5×5 k-mesh, spin-polarised, light settings): 9 s on 16 vCPUs (AMD EPYC).", "r²SCAN relaxation, 2 runs (12 atoms): 19 s (144 k-points, 6 steps) and 26 s (300 k-points, 4 steps) on 16 vCPUs (AMD EPYC).", "r²SCAN single point with band energies (12 atoms, 168 k-points, bands at 258 k-points): 23 s on 16 vCPUs (AMD EPYC).", "r²SCAN single point with density of states (12 atoms, 4×4×4 k-mesh, 8×8×8 k-mesh for the density of states): 13 s on 16 vCPUs (AMD EPYC).", "r²SCAN+SOC single point with density of states (12 atoms, 4×4×4 k-mesh, 8×8×8 k-mesh for the density of states): 21 s on 16 vCPUs (AMD EPYC).", "Together these used 32 vCPU-minutes."]}}